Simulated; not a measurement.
{"formula": "Ba4Bi3", "space_group": "I-43d", "property": "phonon-limited electrical resistivity", "method": {"name": "Harmonic phonons and their coupling to the electrons by linear response in r²SCAN, without spin–orbit coupling, and then the Boltzmann equation, whose result our own script scales to the converged plasma energy", "program": "dft", "known_error": "In our tests it gave 0.35 to 1.6 times the measured resistivities of 37 compounds, and typically 0.85 times."}, "notes": ["The mesh of phonons stands for a supercell 18 Å wide. The electrons' smearing of 0.4 eV, with which the phonons were calculated, can hide a weak charge-density wave. For the sums over the Fermi surface, the phonons and their coupling were interpolated onto a much denser mesh.", "The wire is a square one along an edge of the cubic cell, whose walls scatter every electron diffusely. Wires in other directions may differ: in our two tests on cubic metals, they gave up to 7% more in NiAl, and about twice as much in ReO₃.", "The mean free path isn't scaled to the converged plasma energy, and its convergence with the mesh for the Fermi surface wasn't checked. With an eighth of the points on the mesh for the Fermi surface, the resistivity comes out within 1%, and the wire's differs by under 1%. The full mesh's density of states is within 3% of the converged one. The phonons' own mesh wasn't refined.", "In our tests on 20 superconductors, λ in r²SCAN was typically 1.5 times the value inferred from experiment.", "The remaining notes are on the crystal's structure and ground state.", "A real form can lie above another if it is made at high pressure or temperature. DFT can also misrank two forms, as r²SCAN puts rutile above anatase, and hcp Co above bcc."], "caution": "Some of these results are doubtful; see the notes after them.", "values": {"resistivity_300K_microohm_cm": 200, "resistivity_rise_300K_percent_per_K": 0.34, "resistivity_77K_microohm_cm": 47, "resistivity_of_8nm_wire_along_best_of_three_axes_300K_microohm_cm": 280, "current_weighted_mean_free_path_300K_nm": 4.1, "drude_lifetime_300K_fs": 9.5, "electronic_thermal_conductivity_by_wiedemann_franz_300K_W_per_m_K": 3.6, "plasma_energy_eV": 1.6, "root_mean_square_fermi_speed_1e6_m_per_s": 0.19, "states_of_both_spins_at_fermi_level_per_eV_per_atom": 1.21, "electron_phonon_coupling_lambda": 0.43, "transport_electron_phonon_coupling": 0.45, "phonon_energy_below_which_half_of_the_transport_coupling_lies_meV": 6.5, "phonon_energy_below_which_half_of_the_resistivity_at_77K_lies_meV": 6.4}, "structure": {"cell": {"a": 10.593}, "sites": [["Ba", "16c", 0.0734, 0.0734, 0.0734], ["Bi", "12a", 0.375, 0, 0.25]], "relaxed_in": "r²SCAN+rVV10", "starting_structure": "a measured one from the Crystallography Open Database"}, "ground_state": {"method": "r²SCAN+rVV10", "program": "dft", "energy_above_hull_meV_per_atom": 22, "magnetic_order": "none"}, "notes_on_the_results": {"notes": ["The values aren't for the structure given, but for the one to which it relaxes again in r²SCAN without dispersion forces, where its volume is 2.5% larger.", "The density of states is averaged over much less than 0.1 eV, and a mean over that range differs from it.", "In μΩ cm, the resistivity is 1207 times the transport coupling, λ_tr, over the square of the plasma energy in eV, times 0.99 for how fully 300 K excites the phonons, and times 0.96 for the rest: the current favours the states that scatter least, and the bands change within kT of the Fermi level. The rise with temperature and the value at 77 K are by Ziman's formula, which at 77 K lay 10 to 80% above the full Boltzmann equation in our tests.", "The Fermi level lies on a narrow peak, where the density of states is 26% above its mean over about 0.2 eV either way. The smeared phonons don't feel that peak, and scattering would wash it out, so λ may be too high. Spin–orbit coupling is left out, which may matter with Bi.", "The remaining notes are on the crystal's structure and ground state.", "The crystal lies 22 meV per atom above another structure of this formula, one built by analogy with a form of Ba₄P₃, in space group Pbam.", "Spin–orbit coupling takes the ground state's density of states at the Fermi level from 1.05 to 0.56 per eV per atom. So large a change may come from a sharp peak, and is then unreliable."]}, "run_times": {"this_property": ["r²SCAN single point (14 atoms, 3×3×3 k-mesh): 12 s on 4 vCPUs (AMD EPYC).", "r²SCAN relaxation, 2 runs (14 atoms): 11 s (4×4×4 k-mesh, 4 steps) and 12 s (6×6×6 k-mesh, 2 steps) on 16 vCPUs (AMD EPYC).", "r²SCAN DFPT electron–phonon coupling with its ground state, Boltzmann resistivity and Eliashberg equations (14 atoms, 4×4×4 k-mesh, 2×2×2 q-mesh, 10×10×10 fine k- and q-mesh): 26 min on 60 vCPUs (Intel Xeon).", "Together these used 26 vCPU-hours."]}}